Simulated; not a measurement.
{"formula": "V4Mo", "space_group": "R-3m", "property": "electric field gradients and quadrupole couplings", "method": {"name": "r²SCAN", "program": "dft", "known_error": "In our tests on 74 crystals, none a known magnet or with a U, 83 quadrupole couplings lay typically 10% from the measured ones, but small ones can be far off, and in four salts with nearly degenerate d orbitals Fe's Mössbauer splittings were mostly 1.6 to 3 times too large."}, "notes": ["The gradients are for atoms at rest. Vzz is the tensor's principal value of largest size. A coupling is the size of eQVzz/h, for the isotope's tabulated quadrupole moment Q (Stone, IAEA, INDC(NDS)-0833, 2021). A site's number counts its element's sites in the structure's order.", "The gradients are those of the magnetic state, whose order, uneven filling of the orbitals or slight distortion can give a site a gradient or an asymmetry that the structure's symmetry forbids. Where it makes a site's atoms differ, the largest is given. An NQR line leaves out the hyperfine field of that order, which would split it."], "caution": "Some of these results are doubtful; see the notes after them.", "structure": {"cell": {"a": 4.247, "c": 13.147}, "sites": [["V", "6c", 0, 0, 0.1954], ["V", "6c", 0, 0, 0.4004], ["Mo", "3a", 0, 0, 0]], "relaxed_in": "r²SCAN", "starting_structure": "a guess, made by putting other elements into another crystal's structure, and relaxing or resizing it with learned potentials"}, "values": {"sites": {"V1": {"Vzz_1e21_V_per_m2": -0.16, "asymmetry": 0.0, "Vzz_axis": "along c (along its bonds to Mo and V)", "isotope": "51V", "quadrupole_coupling_size_MHz": 0.201, "highest_NQR_line_MHz": 0.043}, "V2": {"Vzz_1e21_V_per_m2": 0.2, "asymmetry": 0.0, "Vzz_axis": "along c (towards a neighbouring V)", "isotope": "51V", "quadrupole_coupling_size_MHz": 0.252, "highest_NQR_line_MHz": 0.054}, "Mo": {"Vzz_1e21_V_per_m2": -1.31, "asymmetry": 0.0, "isotope": "95Mo", "quadrupole_coupling_size_MHz": 0.699, "highest_NQR_line_MHz": 0.21}}}, "ground_state": {"method": "r²SCAN", "program": "dft", "energy_above_hull_meV_per_atom": 6, "magnetic_order": "antiferromagnetic", "kind_of_order_is_decided_in_this_method": false}, "notes_on_the_results": {"notes": ["At V1, a coarser mesh of k-points changes the gradient by 25%.", "At V2, a coarser mesh of k-points changes the gradient by 15%.", "By Löwdin's projections, V1's d orbitals hold 3.99 electrons, and dxy + dx²−y² − (dxz + dyz)/2 − dz² is +0.04, with z along the axis of Vzz; V2's d orbitals hold 3.97 electrons, and dxy + dx²−y² − (dxz + dyz)/2 − dz² is +0.03, with z along the axis of Vzz. These counts move charge from anions to cations, so they compare only between sites with like neighbours, and to about 0.03 electron. A positive imbalance makes Vzz more positive, but uneven p orbitals, which aren't counted, often outweigh it.", "At Mo, a coarser mesh of k-points may change the gradient by up to a quarter, or by 0.04 × 10²¹ V/m² where it is small.", "The remaining notes are on the crystal's structure and ground state.", "The magnetic order is undecided, since the lowest states are too close to rank with confidence. DFT often gives a metal weak moments that the real one lacks, so this one's may not be real."]}, "run_times": {"this_property": ["r²SCAN single point with electric field gradients, 2 runs (10 atoms, spin-polarised): 41 s (1,350 k-points) and 53 s (3,200 k-points) on 16 vCPUs (AMD EPYC).", "r²SCAN single point (10 atoms, 800 k-points, spin-polarised): 28 s on 16 vCPUs (AMD EPYC).", "Together these used 33 vCPU-minutes."]}}